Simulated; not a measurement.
{"compound": "Sn(C6H11S)4", "formula": "C24H44S4Sn", "g_per_mol": 579.6, "ligands_with_charges_guessed_from_their_bond_lengths": {"C6H11S": "[S-]C1CCCCC1, bound by 1 S"}, "crystal": "The start is a measured structure (at 293 K, Barone et al., 2001, doi:10.1039/b010157p; COD 7010532). As it's used here, it's in P4_2/n and is made of molecules, with 2 C24H44S4Sn in a primitive cell.", "method": "Plane-wave PAW DFT in VASP 6.6.1, at 520 eV, without spin–orbit coupling. rev-vdW-DF2 relaxed the crystal, with its cell and in its starting symmetry unless a mode at Γ proved clearly unstable, and the free molecule. r²SCAN-D4, r²SCAN+rVV10 and, in all but the dearest crystals, PBE0-D4 are single points on those structures. The compound is taken to stay this crystal and to evaporate whole: melting, other crystal forms, the loss of a ligand and decomposition weren't calculated, so a value doesn't show that it can be sublimed. Each molecule is in a cube that keeps it over 9 Å from its images, with a dipole correction. The crystal's k-mesh is 2×2×2 for its energies, in a primitive cell of 10.0×11.7×11.7 Å, and repeats over at least 10.5 Å for its relaxation. PBE0's exact exchange is cut off at 7 Å in both phases. No larger or smaller molecule was tried in the vapour. Every method shares rev-vdW-DF2's harmonic vibrations. The crystal has no thermal expansion or disorder, which overstates the entropy of sublimation and the pressure. The gas is ideal, with one conformer and any mirror image. Above its melting point the real pressure is the liquid's, which is lower. The vibrations come from finite differences, of 0.007 Å in the gas and 0.015 Å in the crystal, in a cell of 292 atoms at one k-point, with Phonopy and no dipole–dipole correction. Imaginary modes count as real, and none as under 8 cm⁻¹. By our own approximation, each group that can turn has a weak further spring, so that its entropy tends to a free rotor's and doesn't grow without limit.", "known_errors": ["In a check against measurements, rev-vdW-DF2 met our marks for enthalpies and temperatures, but missed our mark for changes between like compounds. They're mostly halides, carbonyls, cyclopentadienyls and β-diketonates, with no amide or alkoxide. Some vibrations, single points and gases' shapes were redone after its first scores.", "On 69 measured crystals the enthalpy's mean error was 13% in rev-vdW-DF2, 13% in r²SCAN-D4, 19% in r²SCAN+rVV10 and 11% in PBE0-D4, with biases of +8%, +3%, +17% and +3%. Part of that is the measurements', as two of one compound differ by 13% on average, in the 39 that have several. In rev-vdW-DF2 the change between 92 like pairs was off by 14 kJ/mol (81% of its mean size), with the right sign in 40 of the 53 changes of 10 kJ/mol or more.", "On 29, the kelvins at which a measured pressure is reached were off by 8%, 12%, 8% and 12%, in that order of methods, and the pressures by a mean 1.0, 1.6, 1.0 and 1.7 powers of ten. For the 16 metal-organics, hypothetical packings included, log10 of the calculated pressure over the measured one averaged +1.2, +1.9, +0.1 and +2.4, and 9 M(acac)3's entropies of sublimation were 12 to 20% too high, which r²SCAN+rVV10's high enthalpies offset.", "Hypothetical packings were off by 24% in 25 enthalpies and 15% in 6 temperatures, in rev-vdW-DF2. The worst temperature, ZrBr4's, was off by -44%.", "A second DFT program, our DFT code, repeated 44 early crystals' static energies on the same structures. It differed by a mean 1.5% in r²SCAN+rVV10, but was always lower in rev-vdW-DF2: by 4 to 7% for compounds with carbon, and by up to 18% for halides.", "In small crystals, 680 eV (six tested) or finer grids (five) moved the static energies by 0.6% at most. Another 3 Å on the least vacuum and the mesh's least repeat (eleven) moved them by up to 0.3%, or 2% in SbI3. A larger cell for the vibrations moved six crystals' entropies by up to 1.6%, and their lowest optical modes by up to 7%, but in 39 whose first cell had forces of over 0.04 eV/Å it moved the entropy by up to 6%, and in 17 of those a low mode by 10 to 58%. ", "For a random 30 early molecules of over 35 atoms, a longer search of the gas's shapes, from another seed, gained at most 0.6 kJ/mol (0.3% of the static energy). "], "spin": {"net_unpaired_electrons": "0", "about": "No other spin of the crystal's own molecule was calculated."}, "sublimation": [{"change": "Sn(C6H11S)4, crystal → Sn(C6H11S)4, gas", "static_energy_kJ_per_mol": {"rev-vdW-DF2": 184.8, "r²SCAN-D4": 157.6, "r²SCAN+rVV10": 183.4, "PBE0-D4": 155.0, "range": "29.8 kJ/mol, 18% of their mean size"}, "enthalpy_at_298_K_kJ_per_mol": {"rev-vdW-DF2": 183.3, "r²SCAN-D4": 156.1, "r²SCAN+rVV10": 181.9, "PBE0-D4": 153.6, "range": "29.7 kJ/mol, 18% of their mean size"}, "entropy_at_298_K_and_1_bar_J_per_mol_K": 316, "zero_point_change_kJ_per_mol": -1.4}], "vapour_pressure_over_the_crystal": {"°C": [25, 175, 225, 275], "log10_Pa": {"r²SCAN-D4": [-5.8, 3.2, 5.0, 6.5], "r²SCAN+rVV10": [-10.4, 0.2, 2.3, 4.0], "PBE0-D4": [-5.4, 3.5, 5.3, 6.7]}, "K_at_which_it_is_133_Pa_(1_Torr)": {"rev-vdW-DF2": 497, "r²SCAN-D4": 422, "r²SCAN+rVV10": 493, "PBE0-D4": 415, "range": "82 K, 18% of their mean size"}}, "parts_of_the_first_static_energy_kJ_per_mol": {"parting_the_rigid_molecules_in_rev-vdW-DF2": 192.7, "their_relaxing_in_the_gas_in_rev-vdW-DF2": -7.9, "the_D4_term_of_r²SCAN-D4": 112.6, "the_D4_term_of_PBE0-D4": 181.2}, "in_rev-vdW-DF2": {"mean_bonds_Å": {"measured": {"Sn–S": 2.382}, "relaxed_crystal": {"Sn–S": 2.422}, "gas": {"Sn–S": 2.426}}, "crystal": {"density_g_per_cm3": 1.405, "short_contacts_between_molecules_Å": {"H···H": 2.1, "S···H": 2.91, "C···H": 3.01}, "lowest_optical_modes_at_Γ_cm-1": "31 31 39 40 40 41 43 48 50 50 58 58", "space_group": "P4_2/n", "hall_symbol": "P 4n -1n", "cell_Å_and_degrees": [11.714, 11.714, 9.981, 90.0, 90.0, 90.0], "fractional_sites": "Sn 0.0000 0.0000 0.0000; S 0.1334 0.0808 0.1593; C 0.4503 0.2687 0.9888; C 0.4696 0.1575 0.0658; C 0.3470 0.2585 0.8960; C 0.3627 0.1217 0.1444; C 0.2395 0.2251 0.9744; C 0.2581 0.1141 0.0523; H 0.5267 0.2909 0.9297; H 0.4365 0.3393 0.0607; H 0.5421 0.1659 0.1358; H 0.4928 0.0895 0.9938; H 0.3329 0.3393 0.8414; H 0.3645 0.1928 0.8186; H 0.3462 0.1861 0.2232; H 0.3764 0.0392 0.1953; H 0.1655 0.2160 0.9066; H 0.2180 0.2934 0.0467; H 0.2697 0.0421 0.9816"}, "gas": {"Sn(C6H11S)4": {"search": "The learned potential OrbMol-v2 relaxed 40 shaken starts, with any groups turned, and no other isomer tried. DFT relaxed the shape that it has in the crystal's start, and the potential's lowest. They ended within 0.3 kJ/mol.", "ligand_atoms_at_bonding_distance": "Sn has 4 S", "dipole_D": 0.01, "symmetry_within_0.3_Å": {"symmetry_number": 2}, "lowest_modes_cm-1": "11 13 13 13 22 26 26 27 29 54 58 58", "structure_Å": "Sn 0.000 0.000 0.000; S 2.131 0.435 -1.076; S -0.584 1.702 1.628; S -1.856 0.047 -1.562; S 0.309 -2.184 1.010; C 1.975 4.081 -3.982; C 2.966 2.792 4.451; C -1.852 -3.591 -4.481; C -3.089 -3.282 4.012; C 2.211 2.683 -4.559; C 0.937 4.041 -2.856; C 2.444 3.850 3.475; C 2.995 1.409 3.796; C -2.986 -3.462 -3.460; C -0.509 -3.191 -3.863; C -1.669 -3.071 4.545; C -3.424 -2.259 2.923; C 2.618 1.685 -3.467; C 1.344 3.047 -1.760; C 1.064 3.471 2.921; C 1.616 1.025 3.245; C -3.049 -2.048 -2.867; C -0.568 -1.776 -3.273; C -0.633 -3.108 3.413; C -2.392 -2.296 1.788; C 1.570 1.654 -2.350; C 1.110 2.087 2.267; C -1.701 -1.663 -2.251; C -0.979 -2.078 2.334; H 1.653 4.774 -4.777; H 2.929 4.475 -3.583; H 3.970 3.068 4.813; H 2.306 2.761 5.339; H -1.804 -4.621 -4.871; H -2.065 -2.934 -5.345; H -3.819 -3.221 4.835; H -3.170 -4.302 3.590; H 2.986 2.712 -5.343; H 1.282 2.328 -5.045; H 0.800 5.044 -2.418; H -0.043 3.741 -3.271; H 2.389 4.837 3.964; H 3.155 3.952 2.634; H 3.335 0.645 4.515; H 3.728 1.411 2.967; H -3.955 -3.714 -3.922; H -2.824 -4.189 -2.643; H 0.297 -3.249 -4.613; H -0.247 -3.907 -3.061; H -1.420 -3.834 5.301; H -1.613 -2.090 5.053; H -4.432 -2.439 2.516; H -3.438 -1.245 3.365; H 3.594 1.981 -3.039; H 2.745 0.675 -3.889; H 0.571 3.008 -0.972; H 2.280 3.383 -1.275; H 0.325 3.458 3.744; H 0.718 4.220 2.190; H 1.662 0.039 2.749; H 0.891 0.933 4.075; H -3.302 -1.323 -3.663; H -3.843 -1.980 -2.105; H 0.397 -1.516 -2.804; H -0.743 -1.039 -4.079; H -0.616 -4.116 2.958; H 0.379 -2.915 3.805; H -2.630 -1.532 1.028; H -2.427 -3.277 1.279; H 0.618 1.276 -2.765; H 1.785 2.128 1.393; H -1.492 -2.338 -1.401; H -0.911 -1.066 2.773"}}}, "doubts": ["Some of these results are doubtful; see the notes after them."], "notes_on_the_results": {"doubts": ["Free Sn(C6H11S)4 has 4 modes under 15 cm⁻¹ in size. Unless it's only a group's turning, such a mode swings too far in the harmonic model, and each may overstate the pressure two to four times."]}, "run_times": ["r²SCAN single point on a molecule, to choose its spin, in VASP (73 atoms): 230 s on 32 vCPUs (AMD EPYC).", "rev-vdW-DF2 relaxation of a crystal and its cell in VASP (146 atoms): 577 s on 16 vCPUs (AMD EPYC).", "rev-vdW-DF2 force constants of a crystal by finite differences in VASP, 6 runs (292 atoms): 2,314 to 4,386 s each on 32 vCPUs (AMD EPYC, Intel Xeon).", "phonons and free energies from the force constants, in Phonopy (146 atoms): 6 s on 4 vCPUs (Intel Xeon).", "single points on a crystal, up to r²SCAN+rVV10, in VASP (146 atoms): 364 s on 16 vCPUs (AMD EPYC).", "single points on a crystal, up to PBE0, in VASP (146 atoms): 3,798 s on 16 vCPUs (AMD EPYC).", "rev-vdW-DF2 single point on a molecule in its crystal's shape, in VASP (73 atoms): 215 s on 32 vCPUs (AMD EPYC).", "a search of a molecule's shapes, with the learned potential OrbMol-v2 (73 atoms): 427 s on 8 vCPUs (AMD EPYC).", "rev-vdW-DF2 relaxation of a molecule in VASP, 2 runs (73 atoms): 738 to 754 s each on 32 vCPUs (AMD EPYC).", "rev-vdW-DF2 force constants of a molecule by finite differences in VASP, 5 runs (73 atoms): 1,181 to 1,643 s each on 32 vCPUs (AMD EPYC, Intel Xeon).", "single points on a molecule, up to r²SCAN+rVV10, in VASP (73 atoms): 616 s on 32 vCPUs (AMD EPYC).", "single points on a molecule, up to PBE0, in VASP (73 atoms): 913 s on 32 vCPUs (AMD EPYC)."]}